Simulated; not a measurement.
{"property": "core-level binding energies and their shifts (XPS)", "surface": "bare AlN(10-10)", "species": "SiH(NMe2)3 (tris(dimethylamino)silane), adsorbed whole. 2 of its N are each bonded to 1 Al of the surface.", "structure_from": "r²SCAN+rVV10 in our DFT code relaxed it, after a search with a learned potential. It's the lowest structure found in which the adsorbate stays whole, but the search also met a lower product of a reaction. In that functional it lies at -2.57 eV from the clean slab and the free adsorbate.", "series": ["Core levels after adsorption of the dimethylaminosilanes on bare AlN(10-10), changing the number of amino groups", "Core levels after adsorption of SiH(NMe2)3 on the bare nonpolar faces of hexagonal semiconductors, changing the compound"], "slab": "The slab was cut from the bulk crystal, with 4 bilayers and a bare, relaxed back. The lowest 2 are held. Here its cell has 48 Al, 51 N, Si, 19 H and 6 C in all, on 0.93 nm², which makes 1.08 of the added species per nm².", "definition": "A binding energy is the energy that takes one electron out of that atom's core shell, with the other electrons relaxed and the nuclei held, as in the main line of an X-ray photoelectron spectrum (XPS). It counts from the clean face's vacuum level, with the substrate's own lines held where they are on the clean face, as spectra are aligned in practice. A measured spectrum counts from the sample's Fermi level, and so lies several eV lower, so it's the distances between the lines here, the substrate's included, that compare with one. A shift is this line less the other, so that a positive one is a higher binding energy. Its initial-state part is the change in the depth of the shell's Kohn–Sham level without a hole, and its final-state part is the rest, which is negative where the hole is better screened. Satellites, multiplets and vibrations are left out.", "method": "Plane-wave PAW DFT in VASP 6.6.1, in r²SCAN, HSE06 and PBEsol, all on that one structure, with a cutoff of 450 eV, real-space projectors, Gaussian smearing of 0.05 eV, the Γ point, and the Coulomb kernel cut off across the vacuum. The PAW files are Al_GW, N_GW, Si_GW, H and C. Each energy is the difference of two self-consistent total energies, with and without the hole (ΔSCF). The hole is spherical and has no spin, and the rest of the core is frozen. The runs have no spin. The electron leaves the slab. Our own classical correction turns the thin slab, with a hole in every cell, into a thick solid with one hole. It treats the hole as a charge in a layered dielectric (after Komsa and Pasquarello, Phys. Rev. Lett. 110, 095505, 2013), whose permittivity is the slab's own answer to a field in r²SCAN. With a hole the bands' fillings are held, with few or no empty bands, so VASP's warnings of too few bands and of their order are expected. The energy is minimised until a step gains under 3 meV, or for at most 16 steps (twice, if those still gain over 30), in PBEsol from the ground state's orbitals, and then in each other functional from the last one's. That aims at the state which grows out of the ground state, though where the hole pulls an empty level down, electrons can drift into it. Charges are Bader's, from critic2, and count the hole's own. They're only a rough guide to a shift, since a hole makes its atom's basin swell, and the border between two atoms of one element moves easily. So a species' gain of Bader electrons overstates what the hole draws from the slab, most of all where its atom is bonded to the surface. A bond here is a distance within about 0.4 Å of the sum of two covalent radii.", "scale": "The calculation gives only differences, so each functional is made to match one measured line of each element, which no shift depends on: Si 2p3/2 at 107.1 eV in SiH4 gas (our estimate from the 107.3 eV that Ozaki et al., 2016 give for Si 2p, which we take for the doublet's centre); N 1s at 405.52 eV in NH3 gas (as given by Jana and Herbert, 2023); C 1s at 290.84 eV in CH4 gas (as given by Wang and Chong, 2025); Al 2p3/2 at 72.7 eV from the Fermi level in aluminium (as given by Preobrajenski et al., 2021), with HSE06 made to match r²SCAN on AlCl3 gas instead. ", "known_errors": "Our lab check was on OH, water and small molecules on oxides, half of them on TiO₂. r²SCAN missed 14 measured shifts between two lines of one element in one sample by 0.30 eV on average, or 11% of their mean size (HSE06 by 0.31 eV and PBEsol by 0.29 eV), and by 1.1 at most, and had the right sign in 14 of the 14 of 0.2 eV or more. It missed 4 distances between lines of unlike elements by 0.34 eV on average, or 0.16% (HSE06 by 0.26 eV and PBEsol by 0.53 eV), and by 0.5 at most. That met our own marks. It had no case like this one, with such a species on this sort of substrate, so these values' errors may be larger. The scale of Al is set in a metallic crystal, and carries over to other materials less well. On such scales r²SCAN's binding energies of gases were off from measurements by -0.1 to +0.1 eV for Sn, -1.2 to -0.3 eV for Ti, -1.1 to -0.3 eV for Cr, +0.3 to +0.4 eV for Fe and +0.2 to +0.9 eV for Co (at most 0.3%), and no other element was tested. A distance between such a line and another element's has that error too, and shifts between like compounds should be surer. On the molecules by which we chose the PAW files, r²SCAN's shifts differed on average from those of all-electron PySCF, whose whole core relaxes, by 0.18 eV for Si (7%; 6 molecules; 0.11 eV in the final-state part alone), 0.04 eV for N (1%; 8 molecules; 0.02 eV in the final-state part alone), 0.05 eV for C (1%; 10 molecules; 0.03 eV in the final-state part alone) and 0.15 eV for Al (6%; 6 molecules; 0.09 eV in the final-state part alone). In tests on a few insulators and semiconductors, a line moved by 0.03 eV on average and 0.16 at most with the holes twice as far apart, at the same coverage (21 holes, in PBEsol); by 0.03 eV on average and 0.10 at most with a thicker slab (9 holes, in PBEsol); by 0.01 eV on average and 0.08 at most with a finer k-mesh (15 holes, in PBEsol); by 0.03 eV on average and 0.13 at most with a cutoff of 600 eV and exact projectors (9 holes, in r²SCAN). Between our thin slabs of one compound, the distance of the substrate's own lines from each other varies by up to about 0.4 eV (0.7 in SrTiO₃). No shift of a surface species from a free molecule was checked against measurements, and such a one also has the error of the face's vacuum level. The lines are for this coverage, and include the field of the species in the other cells. In three PBEsol tests outside metals, a quarter of the coverage moved a line by 0.14 to 0.37 eV, or 14 to 27% of the species' change to the vacuum level. A line also depends on its structure: bonds 0.02 Å shorter moved one molecule's Hf 4f by 0.22 eV.", "substrate": {"about": "Its own lines are of a hole on one atom near the clean slab's middle, which is only 4 Å under its outermost atoms, moved by their initial-state shifts to the mean of that element's atoms there.", "binding_energy_eV": {"Al 2p3/2": {"r²SCAN": 77.53, "HSE06": 77.4, "PBEsol": 77.48}, "N 1s": {"r²SCAN": 401.11, "HSE06": 401.12, "PBEsol": 401.35}}, "electronic_permittivity_in_the_slab's_middle_in_r²SCAN": 4.4, "change_of_the_vacuum_level_from_the_clean_face's_in_r²SCAN_eV": -2.12}, "lines": [{"line": "Si 2p3/2", "atom": "Si1", "which_is": "Si in SiH(NMe2)3, bonded to H and 3 N", "atoms_like_it_with_itself": 1, "bond_lengths_ang": {"H": [1.46], "N": [1.71, 1.8, 1.8]}, "height_over_the_clean_face's_outermost_heavy_atom_ang": 2.6, "binding_energy_eV": {"r²SCAN": 107.6, "HSE06": 107.66, "PBEsol": 107.43}, "shifts": [{"from": "free SiH(NMe2)3's Si bonded to H and 3 N", "eV": {"r²SCAN": 1.44, "HSE06": 1.45, "PBEsol": 1.35}, "initial-state_part_in_r²SCAN_eV": 2.66, "final-state_part_in_r²SCAN_eV": -1.22}], "in_r²SCAN": {"bader_charge_without_and_with_the_hole_e": [2.92, 2.56], "species'_gain_of_bader_electrons_with_the_hole": 0.17, "correction_for_the_hole's_images_already_included_eV": 3.99}}, {"line": "N 1s", "atom": "N2", "which_is": "N in SiH(NMe2)3, bonded to 2 C and Si, and to Al of the surface", "atoms_like_it_with_itself": 2, "bond_lengths_ang": {"C": [1.49, 1.5], "Si": [1.8], "surface Al": [2.11]}, "height_over_the_clean_face's_outermost_heavy_atom_ang": 2.1, "binding_energy_eV": {"r²SCAN": 405.46, "HSE06": 405.52, "PBEsol": 405.5}, "shifts": [{"from": "the substrate's own line", "eV": {"r²SCAN": 4.35, "HSE06": 4.4, "PBEsol": 4.15}, "initial-state_part_in_r²SCAN_eV": 3.76, "final-state_part_in_r²SCAN_eV": 0.59}, {"from": "free SiH(NMe2)3's N bonded to 2 C and Si", "eV": {"r²SCAN": 1.7, "HSE06": 1.72, "PBEsol": 1.59}, "initial-state_part_in_r²SCAN_eV": 3.1, "final-state_part_in_r²SCAN_eV": -1.4}], "in_r²SCAN": {"bader_charge_without_and_with_the_hole_e": [-1.59, -1.37], "species'_gain_of_bader_electrons_with_the_hole": 0.15, "correction_for_the_hole's_images_already_included_eV": 3.89}}, {"line": "C 1s", "atom": "C3", "which_is": "C in SiH(NMe2)3, bonded to 3 H and N", "atoms_like_it_with_itself": 4, "bond_lengths_ang": {"H": [1.09, 1.09, 1.1], "N": [1.5]}, "height_over_the_clean_face's_outermost_heavy_atom_ang": 2.4, "binding_energy_eV": {"r²SCAN": 291.41, "HSE06": 291.45, "PBEsol": 291.29}, "shifts": [{"from": "free SiH(NMe2)3's C bonded to 3 H and N", "eV": {"r²SCAN": 0.3, "HSE06": 0.33, "PBEsol": 0.2}, "initial-state_part_in_r²SCAN_eV": 1.78, "final-state_part_in_r²SCAN_eV": -1.48}], "in_r²SCAN": {"bader_charge_without_and_with_the_hole_e": [0.21, -0.82], "species'_gain_of_bader_electrons_with_the_hole": 0.15, "correction_for_the_hole's_images_already_included_eV": 3.88}}, {"line": "C 1s", "atom": "C4", "which_is": "C in SiH(NMe2)3, bonded to 3 H and N", "atoms_like_it_with_itself": 2, "bond_lengths_ang": {"H": [1.09, 1.1, 1.1], "N": [1.45]}, "height_over_the_clean_face's_outermost_heavy_atom_ang": 5.0, "binding_energy_eV": {"r²SCAN": 292.46, "HSE06": 292.49, "PBEsol": 292.33}, "shifts": [{"from": "free SiH(NMe2)3's C bonded to 3 H and N (the mean of 2 such atoms, at 291.17 eV in r²SCAN)", "eV": {"r²SCAN": 1.28, "HSE06": 1.31, "PBEsol": 1.18}, "initial-state_part_in_r²SCAN_eV": 2.13, "final-state_part_in_r²SCAN_eV": -0.85}], "in_r²SCAN": {"bader_charge_without_and_with_the_hole_e": [0.32, -0.73], "species'_gain_of_bader_electrons_with_the_hole": 0.14, "range_of_the_like_atoms'_initial-state_shifts_from_this_one_eV": [0.0, 0.12], "correction_for_the_hole's_images_already_included_eV": 4.36}}, {"line": "N 1s", "atom": "N5", "which_is": "N in SiH(NMe2)3, bonded to 2 C and Si", "atoms_like_it_with_itself": 1, "bond_lengths_ang": {"C": [1.45, 1.45], "Si": [1.71]}, "height_over_the_clean_face's_outermost_heavy_atom_ang": 4.4, "binding_energy_eV": {"r²SCAN": 405.14, "HSE06": 405.18, "PBEsol": 405.19}, "shifts": [{"from": "the substrate's own line", "eV": {"r²SCAN": 4.03, "HSE06": 4.06, "PBEsol": 3.84}, "initial-state_part_in_r²SCAN_eV": 3.02, "final-state_part_in_r²SCAN_eV": 1.01}, {"from": "free SiH(NMe2)3's N bonded to 2 C and Si", "eV": {"r²SCAN": 1.41, "HSE06": 1.4, "PBEsol": 1.3}, "initial-state_part_in_r²SCAN_eV": 2.39, "final-state_part_in_r²SCAN_eV": -0.98}], "in_r²SCAN": {"bader_charge_without_and_with_the_hole_e": [-1.57, -1.34], "species'_gain_of_bader_electrons_with_the_hole": 0.15, "correction_for_the_hole's_images_already_included_eV": 4.25}}, {"line": "Al 2p3/2", "atom": "Al6", "which_is": "surface Al bonded to 3 N, and to N of the species", "atoms_like_it_with_itself": 2, "bond_lengths_ang": {"N": [1.8, 1.87, 1.88], "species N": [2.11]}, "height_over_the_clean_face's_outermost_heavy_atom_ang": 0.0, "binding_energy_eV": {"r²SCAN": 77.96, "HSE06": 77.88, "PBEsol": 77.87}, "shifts": [{"from": "the substrate's own line", "eV": {"r²SCAN": 0.43, "HSE06": 0.48, "PBEsol": 0.38}, "initial-state_part_in_r²SCAN_eV": 0.36, "final-state_part_in_r²SCAN_eV": 0.07}], "in_r²SCAN": {"bader_charge_without_and_with_the_hole_e": [2.39, 2.65], "correction_for_the_hole's_images_already_included_eV": 3.59}}], "agreement_of_the_functionals": {"shifts_whose_sign_they_agree_on": 8, "shifts_whose_sign_they_disagree_on": 0, "their_mean_span": "0.15 eV, or 8% of the shifts' mean size"}, "clean_face's_top_atoms'_binding_energies_in_r²SCAN_eV": ["N bonded to 3 Al, 0.0 Å deep: 400.17", "Al bonded to 3 N, 0.2 Å deep: 78.31", "Al bonded to 4 N, 0.8 Å deep: 77.14", "N bonded to 4 Al, 0.8 Å deep: 401.69"], "structure": {"about": "In Å, with z along the outward normal. The atoms with lines are numbered, and the rest of the species and the slab's nearest atoms follow.", "cell_ang": [[10.556, 0.0, 0.0], [-4.685, 8.773, 0.0], [0.0, 0.0, 25.0]], "atoms": ["Si1 0.00 0.00 0.00", "N2 0.94 1.42 -0.58", "C3 -2.22 -1.35 -0.23", "C4 0.68 -1.29 2.32", "N5 0.07 -0.12 1.71", "Al6 -1.94 0.37 -2.64", "H 0.64 -1.19 -0.55", "N -1.71 0.01 -0.58", "C -2.59 0.99 0.12", "H -2.17 -1.51 0.86", "H -1.64 -2.11 -0.77", "H -3.27 -1.43 -0.52", "H -2.26 2.01 -0.08", "H -2.62 0.77 1.19", "H -3.60 0.91 -0.30", "C 0.63 2.71 0.12", "C 2.36 1.08 -0.23", "H -0.40 3.00 -0.07", "H 1.26 3.49 -0.30", "H 0.83 2.60 1.19", "H 3.01 1.91 -0.53", "H 2.67 0.18 -0.77", "H 2.46 0.95 0.86", "C -0.42 0.81 2.70", "H -0.89 1.68 2.24", "H 0.39 1.16 3.35", "H -1.17 0.33 3.35", "H -0.03 -1.83 2.96", "H 1.04 -1.98 1.56", "H 1.54 -1.00 2.95", "N -2.79 1.95 -2.66", "N -0.25 0.46 -3.43", "N -2.96 -0.99 -3.46", "Al 0.77 1.82 -2.64", "N -8.25 -1.03 -2.64", "N -10.98 -2.49 -2.64", "N -0.07 3.41 -2.66", "Al -7.17 0.25 -3.42", "Al -12.64 -2.68 -3.42", "Al -4.69 -1.08 -2.89", "Al -12.92 -5.47 -2.89", "Al -9.91 -1.21 -3.42", "Al -1.68 3.16 -3.45", "Al -4.42 1.70 -3.43", "N -13.96 -6.86 -3.46", "N -5.52 0.46 -2.62", "N -13.74 -3.93 -2.62", "Al -0.53 1.00 -5.26", "Al -3.25 -0.45 -5.30", "Al 1.04 4.62 -3.43", "Al -7.42 -2.57 -2.89", "Al -10.16 -4.04 -2.89", "N -1.42 2.66 -5.30", "N -4.17 1.20 -5.29"]}, "run_times": ["the ground state of a slab in VASP, in PBEsol and then r²SCAN and then HSE06, with its answer to a field (125 atoms): 652 s on 16 vCPUs (AMD EPYC).", "a core hole of a slab in VASP, in PBEsol and then r²SCAN and then HSE06, 6 runs (125 atoms): 294 to 579 s each on 16 vCPUs (AMD EPYC, Intel Xeon)."]}